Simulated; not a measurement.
{"formula": "Y2Ni2Sb", "space_group": "P4/mbm", "property": "electric field gradients and quadrupole couplings", "method": {"name": "r²SCAN", "program": "our DFT code", "known_error": "In our tests on 74 crystals, 83 quadrupole couplings of various elements lay typically 10% from the measured ones, and within 25% four times in five, though small ones can be far off."}, "notes": ["The gradients are for atoms at rest. Vzz is the tensor's principal value of largest size. A coupling is the size of eQVzz/h, for the isotope's tabulated quadrupole moment Q (Stone, IAEA, INDC(NDS)-0833, 2021).", "Spin–orbit coupling is left out, which can move the gradients at and beside Sb. In our tests it moved some heavy elements' by next to nothing, and Bi's in Bi₂Se₃ by over half.", "The gradient at Ni is less sure than the known error says. In our repeats of gradients over 0.3 × 10²¹ V/m² that passed our other checks, our DFT code's and VASP's sizes differed by over a quarter at 17 of 48 sites of Ni and 12 of 44 of Ir, against 4% of all others."], "caution": "Some of these results are doubtful; see the notes after them.", "values": {"sites": {"Y": {"Vzz_1e21_V_per_m2": 5.41, "asymmetry": 0.32}, "Ni": {"Vzz_1e21_V_per_m2": 6.64, "asymmetry": 0.13, "isotope": "61Ni", "quadrupole_coupling_size_MHz": 26.0, "highest_NQR_line_MHz": 13.0}, "Sb": {"Vzz_1e21_V_per_m2": -18.0, "asymmetry": 0.0, "Vzz_axis": "along c", "isotope": "121Sb", "quadrupole_coupling_size_MHz": 236, "highest_NQR_line_MHz": 70.9}}}, "structure": {"cell": {"a": 7.082, "c": 3.952}, "sites": [["Y", "4g", 0.1769, 0.6769, 0], ["Ni", "4h", 0.3806, 0.8806, 0.5], ["Sb", "2b", 0, 0, 0.5]], "relaxed_in": "r²SCAN", "starting_structure": "a calculated one from the Alexandria database"}, "ground_state": {"method": "r²SCAN", "program": "our DFT code", "energy_above_hull_meV_per_atom": 141, "magnetic_order": "none"}, "notes_on_the_results": {"notes": ["By Löwdin's projections, Sb's p orbital along the axis of Vzz holds 1.35 electrons, and the two across it 1.25 each on average. These counts move charge from anions to cations, so they compare only between sites with like neighbours, and to about 0.03 electron. In our tests an imbalance of under 0.2 electron followed the gradient poorly.", "At Y and Ni, a coarser mesh of k-points may change the gradient by up to a quarter, or by 0.04 × 10²¹ V/m² where it is small."]}, "run_times": {"this_property": ["Our DFT code, r²SCAN single point with electric field gradients, 2 runs (10 atoms): 10 s (980 k-points) and 19 s (1,920 k-points) on 16 vCPUs (AMD EPYC).", "Our DFT code, r²SCAN single point (10 atoms, 448 k-points): 29 s on 4 vCPUs (AMD EPYC).", "Together these used 9.7 vCPU-minutes."]}}